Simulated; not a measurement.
{"formula": "Ni2InSbO6", "space_group": "R3", "property": "surface energy and band edges", "of": {"face": "(1 1 -2 0)", "terminations": ["O, with O at 0.28 Å and O at 0.39 Å beneath it as cut", "O, with O at 0.11 Å, O at 0.20 Å and Ni2InSb at 0.97 Å beneath it as cut"]}, "method": {"name": "r²SCAN+U (U = 2.4 eV on Ni) on a slab, with HSE06 for the band edges that are marked so", "program": "dft", "known_error": "Magnets with a gap are untested, and on ten faces of other crystals ionisation energies were on average 0.8 eV too low in r²SCAN and 0.4 eV off in HSE06, and up to 1.7 and 1.1 too low. No slab in those tests had a U."}, "notes": ["The slab was started in the crystal's magnetic order, and no other was tried at the face.", "The band edges are the crystal's own, and leave out the face's states in the gap, which either side may hold.", "The moments are sizes, for each element's outermost atoms, however deep those lie. Each is within a sphere whose radius is about 0.4 of its atom's shortest bond, so a change in that bond at the face changes the value by that alone.", "The slab's two sides differ, so its energy and stress are their means, and any pair of numbers is in the order of the terminations.", "With a U, the d or f electrons at a face may have several states, and no other was sought.", "The slab is bare and stoichiometric. A learned potential (PET-OMat) chose its cut and starting positions, from which r²SCAN+U relaxed it, with its middle held. A reconstruction may have been missed.", "The values leave out spin–orbit coupling.", "The remaining notes are on the crystal's structure and ground state.", "In our tests on oxides of divalent Mn or Ni, the gap in r²SCAN with a U was mostly too narrow, by up to 1.8 eV.", "r²SCAN+U can choose the wrong magnetic order, or give one to a crystal that really has none."], "values": {"mean_surface_energy_J_per_m2": 1.76, "ionisation_energy_eV": [7.74, 7.43], "electron_affinity_eV": [5.72, 5.4], "ionisation_energy_hse06_eV": [8.43, 8.07], "electron_affinity_hse06_eV": [5.48, 5.13], "filled_surface_states_above_valence_top_eV": 1.14, "empty_surface_states_below_conduction_bottom_eV": 0.26, "mean_tensile_surface_stress_averaged_over_directions_N_per_m": 1.4, "outer_atoms_move_out_from_slab_middle_A": [{"O": 0.0}, {"O": -0.06}], "moment_within_spheres_of_topmost_atoms_μB": [{"Ni": 1.64}, {"Ni": 1.65}], "their_moment_within_spheres_in_the_crystal_μB": [{"Ni": 1.69}, {"Ni": 1.69}]}, "structure": {"cell": {"a": 5.228, "c": 14.066}, "sites": [["Ni", "3a", 0, 0, 0], ["Ni", "3a", 0, 0, 0.4946], ["In", "3a", 0, 0, 0.2064], ["Sb", "3a", 0, 0, 0.6972], ["O", "9b", 0.0137, 0.7162, 0.6015], ["O", "9b", 0.0254, 0.3469, 0.7625]], "relaxed_in": "r²SCAN+U (U = 2.4 eV on Ni)", "starting_structure": "a calculated one from the Materials Project", "slab": {"atoms": 60, "thickness_A": 15.7, "surface_cell": {"a": 5.58, "b": 7.64, "gamma": 84.9}}}, "ground_state": {"method": "r²SCAN+U", "program": "dft", "energy_above_hull_meV_per_atom": 3, "magnetic_order": "ferrimagnetic"}, "notes_on_the_results": {"notes": ["The cut breaks 9.4 Ni–O (2.03 to 2.14 Å), 4.7 In–O (2.10 to 2.26 Å) and 4.7 Sb–O (1.98 to 2.03 Å) bonds per nm², for the two new faces together.", "The remaining notes are on the crystal's structure and ground state.", "Its opposed Ni moments are equal, as in an antiferromagnet, and it counts as ferrimagnetic only because no symmetry relates their sites."]}, "run_times": {"this_property": ["The learned potential PET-OMat, first guess at the structure, which DFT may not use (10 atoms): 8 s on 4 vCPUs (Intel Xeon).", "The learned potential PET-OMat, screening and relaxations of candidate slabs, 6 runs (at most 96 atoms): from 41 s (1 face) to 3.6 min (14 faces) on 16 vCPUs (AMD EPYC), summing to 11 min.", "r²SCAN+U single point, 26 runs (spin-polarised): from 18 s (10 atoms, 312 k-points) to 27 min (90 atoms, 55 k-points, cell with vacuum) on 16 vCPUs (AMD EPYC), summing to 2.2 h.", "r²SCAN+U single point, 6 runs (10 atoms, spin-polarised): from 27 s (112 k-points) to 33 s (132 k-points) on 4 vCPUs (AMD EPYC), summing to 3.0 min.", "r²SCAN+U relaxation in a fixed cell, 2 runs (spin-polarised, cell with vacuum): 63 s (40 atoms, 9 k-points, 6 steps) and 2.1 min (60 atoms, 12 k-points, 5 steps) on 16 vCPUs (AMD EPYC).", "r²SCAN+U single point with band energies (60 atoms, 24 k-points, bands at 29 k-points, spin-polarised, cell with vacuum): 4.5 min on 16 vCPUs (AMD EPYC).", "r²SCAN+U single point with band energies (10 atoms, 4×4×4 k-mesh, bands at 1 k-point, spin-polarised): 10 s on 4 vCPUs (AMD EPYC).", "HSE06 single point with band energies (10 atoms, 4×4×4 k-mesh, bands at 2 k-points, spin-polarised): 43 s on 16 vCPUs (Intel Xeon).", "HSE06 single point (40 atoms, 9 k-points, spin-polarised, cell with vacuum): 2.8 min on 16 vCPUs (AMD EPYC).", "Together these used 41 vCPU-hours.", "These runs were for 7 cuts of its faces together."]}}